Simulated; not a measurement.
{"formula": "TcBr3", "space_group": "P6_3/mcm", "property": "effective masses", "method": {"name": "r²SCAN+rVV10 without spin–orbit coupling or phonons, as the bare bands' conductivity masses, averaged over each edge's carriers at 300 K", "program": "The DFT code and BoltzTraP2 26.3.1", "known_error": "Our tests don't cover masses that fail their checks, or that are from a gap under 0.1 eV."}, "notes": ["Carrier masses, by BoltzTraP2 on the DFT code's bands in r²SCAN+rVV10 without spin–orbit coupling, whose gap is 0.09 eV. They are averaged over the carriers in all of a band edge's valleys at 300 K, with one relaxation time, and over magnetic domains. The figures in these notes are only a guide, and aren't given as values.", "The remaining notes are on the crystal's structure and ground state.", "A real form can lie above another if it is made at high pressure or temperature. DFT can also misrank two forms, as r²SCAN puts rutile above anatase, and hcp Co above bcc.", "Without a U, the gap in r²SCAN+rVV10 of a compound with moments on an open d shell can be several times too narrow.", "r²SCAN+rVV10 can choose the wrong magnetic order, or give one to a crystal that really has none."], "caution": "Some of these results are doubtful; see the notes after them.", "values": {"electron_mass_mₑ": null, "hole_mass_mₑ": null}, "structure": {"cell": {"a": 6.457, "c": 6.133}, "sites": [["Tc", "2b", 0, 0, 0], ["Br", "6g", 0.3132, 0, 0.25]], "relaxed_in": "r²SCAN+rVV10", "starting_structure": "a calculated one from the Materials Project"}, "ground_state": {"method": "r²SCAN+rVV10", "program": "dft", "energy_above_hull_meV_per_atom": 37, "magnetic_order": "antiferromagnetic"}, "notes_on_the_results": {"notes": ["Electrons: 3.45 mₑ in the ab plane and 2.02 along c, with a harmonic mean of 2.79. Their density-of-states mass, with all bands and valleys, is 2.16 mₑ. At the edge's own wavevector, the next band of its spin lies 0.45 eV higher. Among the states within 0.1 eV of the edge, that vertical distance falls to about 0.31 eV.", "Holes: 26.1 mₑ in the ab plane and 3.63 along c, with a harmonic mean of 8.52. Their density-of-states mass, with all bands and valleys, is 15.5 mₑ. At the edge's own wavevector, the next band of its spin lies 0.18 eV lower. Among the states within 0.1 eV of the edge, that vertical distance is no smaller.", "The magnetic cell is twice as large as the crystal's primitive cell. That folds the bands, so the next band can be the same one, brought from another wavevector.", "With a gap under 0.1 eV the masses are unsure, since a slight error in the levels could close it, or change a light mass greatly.", "The remaining notes are on the crystal's structure and ground state.", "Another structure of this formula, one built by analogy with a form of TcCl₃, in space group R-3m, lies 27 meV per atom below the crystal.", "In its magnetic order, a distortion strains the crystal by up to 0.5% and shifts atoms by up to 0.05 Å, which is averaged out in the structure that is given."]}, "run_times": {"this_property": ["r²SCAN+rVV10 single point with band energies, 6 runs (16 atoms, 256 k-points, spin-polarised): from 24 s (bands at 1 k-point) to 1.8 min (bands at 320 k-points) on 16 vCPUs (AMD EPYC), summing to 6.8 min.", "BoltzTraP2, band interpolation and Boltzmann transport (16 atoms, 10 bands, 448 irreducible k-points): 6 s on 4 vCPUs (AMD EPYC).", "Together these used 1.8 vCPU-hours."]}}